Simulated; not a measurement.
{"fragment": "Cu(acac)", "formula": "CuC5H7O2", "abbreviations": {"acac": "acetylacetonate, C5H7O2"}, "face": "θ-CuAl₂(101)", "about": "Part of a network of reactions for the thermal atomic layer deposition of CuAl2 on itself. The slab was cut from the crystal at rev-vdW-DF2's lattice (a = 6.044, c = 4.870 Å), and is 6.3 Å thick, with its lowest 42% of atoms held and Al and Cu outermost. In rev-vdW-DF2 its surface energy is 20% above that of the lowest face that was tried, (001), at chemical potentials midway between those of the film's equilibria with its two neighbouring solids. In rev-vdW-DF2's tests of this slab with Cl, CO and an adatom, a finer k-mesh than the energies' moved an energy of adsorption by up to 0.03 eV (2.5%), a wider cell (where the site was the same) by 0.01 eV (1.1%), and more held layers by 0.11 eV (10.4%), where the percentages are of those energies' mean size. By rev-vdW-DF2's static energies this ending would take up more Al even at the film's Al-poor limit, so a lone fragment here binds to a face that would probably be partly covered. The film is taken to be this form of the crystal, though it may grow in another, or be amorphous.", "method": "Plane-wave PAW DFT. rev-vdW-DF2 made the structures and vibrations, from starts that learned potentials proposed, and r²SCAN+rVV10, optB88-vdW and RPBE are single points on those structures. optB88-vdW is close kin to rev-vdW-DF2, so their agreement shows little, and RPBE has no dispersion, so it binds large fragments too weakly. A star marks what is adsorbed. Each fragment is alone in its cell on a clean face, where a film that grows is crowded and rough. Energies are electronic, with no zero-point energy unless they say so. The slab is Al48Cu24, with its lowest 30 atoms held, in a cell of 1.41 nm² by 25 Å, with a dipole correction. Its k-mesh is 2×2 shifted for structures and 3×3 shifted for energies, which are extrapolated from a Gaussian smearing of 0.2 eV. Each energy had a search for lower electronic states. rev-vdW-DF2's also tested for a magnet, and the other methods have spin only where it found one. Free molecules and solids were relaxed in rev-vdW-DF2 too, in cells and meshes of their own, and each method has one cutoff for them and the slab. Atoms count as bonded within 1.22 times the sum of their covalent radii plus 0.1 Å, and hollows of different stacking aren't told apart. Wavenumbers are with the slab held still, so by the reduced mass the stretch of a bond to one of its atoms is too low, by up to about half where that atom is much the lighter.", "search": "The learned potential PET-MAD relaxed 112 starts, which were made by docking it at random sites. It then tried 96 changes to the lowest. Another learned potential relaxed 144 more starts. DFT relaxed 3 of the proposed structures.", "known_errors": ["Against 9 binding energies of H, O and small molecules on Ru, Rh and Ir, derived from measurements, the mean absolute error was 0.33 eV (29% of the mean size) in rev-vdW-DF2, 0.49 (43%) in r²SCAN+rVV10, 0.33 (29%) in optB88-vdW and 0.29 (25%) in RPBE. In rev-vdW-DF2, all of them were too strong. RPBE's error is mostly that of NH₃ and two alkanes, which it binds too weakly or not at all. In rev-vdW-DF2, 7 differences between them of over 0.2 eV (0.61 on average) were 25% off, and 100% had the right sign. So rev-vdW-DF2 missed our pass mark (0.2 eV and 25%, with differences under 50% off and 85% right in sign). Trends between faces are barely tested. No measured case had a halogen, a precursor or a large ligand, or was on Mo or a compound.", "In all 26 whole reactions that were checked against tabulated enthalpies (of metal halides, carbonyls and RuO₄), all four methods put the way from the gaseous precursor to the film too far uphill, by a mean 1.6 to 1.9 eV a molecule (47% to 57% of the mean size). Their spread doesn't show this error, and how it's shared among the steps is unknown.", "A random 75 early fragments were searched again, about three times as hard and from another seed. In rev-vdW-DF2 that found a state over 0.1 eV lower (3% of a mean formation energy) in 6 of them, by at most 0.8 eV. The larger ones among them had had about 50 to 65 starts on PET-MAD, where later ones have 112."], "first_starts_that_became_something_else_on_PET-MAD": {"Cu* + acac*": 15}, "formation_energy_eV": {"reaction": "Cu(solid) + 5 CH4(g) + 2 H2O(g) → Cu(acac)* + 8.5 H2(g)", "rev-vdW-DF2": 3.57, "r²SCAN+rVV10": 4.06, "optB88-vdW": 3.31, "RPBE": 5.28, "range": "1.97 eV, 49% of their mean size (0.75 eV without RPBE)", "signs": "agree"}, "in_rev-vdW-DF2": {"bonded": "Cu to 5 Al and 1 Cu; O to 1 Al (×2)", "bonds_to_the_slab_Å": {"Cu1–Al(s)": [2.35, 2.51, 2.55, 2.75, 2.87], "Cu1–Cu(s)": [2.52], "O7–Al(s)": [1.92], "O15–Al(s)": [1.87]}, "own_bonds_Å": {"C2–C6": 1.49, "Cu1–O7": 2.05, "C6–O7": 1.31, "C6–C8": 1.39, "C8–C10": 1.41, "C10–C11": 1.49, "C10–O15": 1.29}, "bader_charge_e": -1.74, "bader_charges_e": {"Cu1": -0.77, "C2": 0.01, "C6": 0.66, "O7": -1.31, "C8": -0.03, "C10": 0.75, "C11": 0.01, "O15": -1.31}, "work_function_eV": {"clean": 4.6, "with_it": 3.6}, "d_band_centre_of_the_bonded_atoms_when_clean_eV": -3.3, "largest_move_of_a_slab_atom_Å": 0.51, "poses_and_their_eV_above_it_on_the_structures_mesh": [["Cu to 5 Al and 1 Cu; O to 1 Al (×2)", 0.0], ["Cu to 5 Al and 1 Cu; O to 1 Al (×2); C to 1 Al; C to 1 Cu", 0.2]], "structure_Å": "Cu1 0.00 0.00 0.27; C2 0.62 -0.93 3.45; H3 1.49 -1.04 2.78; H4 0.87 -1.33 4.44; H5 0.42 0.16 3.53; C6 -0.56 -1.61 2.84; O7 -0.96 -1.12 1.69; C8 -1.18 -2.70 3.43; H9 -0.80 -3.06 4.38; C10 -2.27 -3.38 2.85; C11 -2.87 -4.58 3.51; H12 -2.64 -5.47 2.90; H13 -3.97 -4.48 3.51; H14 -2.50 -4.73 4.53; O15 -2.78 -3.05 1.71; Al(s) 0.41 0.29 -2.03; Al(s) -1.66 1.72 -0.62; Al(s) 1.42 -2.15 -0.70; Cu(s) 2.46 0.15 -0.26; Al(s) 1.08 2.26 0.01; Al(s) -2.19 -1.85 0.41"}, "doubts": ["Some of these results are doubtful; see the notes after them."], "notes_on_the_results": {"doubts": ["In DFT 1 of its 3 starts didn't stay whole, and the lowest of those became Cu* + acac*, so this minimum may be a high and short-lived one, whose energy is no guide to how strongly the face binds it."]}, "run_times": ["a search for a fragment's poses with the learned potential PET-MAD (87 atoms): 813 s on 16 vCPUs (AMD EPYC).", "relaxations with a learned potential, and not DFT (87 atoms): 28 s on one shared H100.", "rev-vdW-DF2 relaxation of a slab, 4 runs (72 to 87 atoms): 53 to 465 s each on 16 vCPUs (AMD EPYC, Intel Xeon).", "rev-vdW-DF2 single point on a slab, with a search for lower electronic states, 3 runs (72 to 87 atoms): 18 to 295 s each on 16 vCPUs (AMD EPYC, Intel Xeon).", "r²SCAN+rVV10 single point on a slab, with a search for lower electronic states, 2 runs (72 to 87 atoms): 138 to 322 s each on 16 vCPUs (AMD EPYC, Intel Xeon).", "optB88-vdW single point on a slab, with a search for lower electronic states, 2 runs (72 to 87 atoms): 32 to 56 s each on 16 vCPUs (AMD EPYC, Intel Xeon).", "RPBE single point on a slab, with a search for lower electronic states, 2 runs (72 to 87 atoms): 27 to 115 s each on 16 vCPUs (AMD EPYC, Intel Xeon).", "rev-vdW-DF2 force constants of an adsorbate by finite differences in the DFT code, 3 runs (87 atoms): 387 to 791 s each on 16 vCPUs (AMD EPYC, Intel Xeon)."]}